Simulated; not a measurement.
{"formula": "AgZnNi2F8", "space_group": "C2/m", "property": "magnetic ground state among collinear orders", "method": {"name": "r²SCAN+U (U = 2.4 eV on Ni)", "program": "dft", "known_error": "On oxides and halides with a U in our tests, it told rightly whether a magnet has a net moment or is an antiferromagnet in 158 of 184, missed measured ordered moments by 0.3 μB on average, and gave an order to 10 of 11 that really have none. Its competing phases and elements may have used one too. Put on one zero, their energies agreed within 0.13 meV per atom in nine of ten, but about one magnetic run in fifty ended in another state."}, "notes": ["The moments are spins alone, and a site's is that within a sphere whose radius is about 0.4 of its atom's shortest bond.", "A label such as F1 counts that element's sites, in the structure's order."], "caution": "Some of these results are doubtful; see the notes after them.", "structure": {"cell": {"a": 6.753, "b": 6.711, "c": 6.414, "beta": 92.6}, "sites": [["Ag", "2a", 0, 0, 0], ["Zn", "2c", 0, 0, 0.5], ["Ni", "4i", 0.498, 0, 0.2582], ["F", "4g", 0, 0.3171, 0], ["F", "4h", 0, 0.3054, 0.5], ["F", "4i", 0.2022, 0, 0.2612], ["F", "4i", 0.2131, 0, 0.7174]], "relaxed_in": "r²SCAN+U (U = 2.4 eV on Ni)", "starting_structure": "a calculated one from the Alexandria database"}, "values": {"magnetic_order": "antiferromagnetic", "kind_of_order_is_decided_in_this_method": false, "net_moment_μB_per_formula_unit": 0.0, "site_moments_μB": {"Ag": [0.57, -0.57], "Ni": [1.72, -1.72], "F1": [0.04, -0.04], "F3": [0.07, -0.07], "F4": [0.03, -0.03]}, "list_of_orders": [{"order": "the ground state's order (spins opposed in all of the Ni–Ni pairs at 3.10 Å, none at 3.33 Å, all of the Ag–Ni pairs at 3.67 Å and all at 3.74 Å)", "energy_meV_per_magnetic_atom": -20}, {"order": "Ag opposed to Ni (spins opposed in none of the Ni–Ni pairs at 3.10 Å, none at 3.33 Å, all of the Ag–Ni pairs at 3.67 Å and all at 3.74 Å)", "energy_meV_per_magnetic_atom": -19.5}, {"order": "spins opposed in all of the Ni–Ni pairs at 3.10 Å, all at 3.33 Å, all of the Ag–Ni pairs at 3.67 Å and half at 3.74 Å", "energy_meV_per_magnetic_atom": -18.7}, {"order": "parallel spins", "energy_meV_per_magnetic_atom": 0}]}, "ground_state": {"method": "r²SCAN+U", "program": "dft", "energy_above_hull_meV_per_atom": 36}, "notes_on_the_results": {"notes": ["By their coarse meshes of k-points, the list's energies can be several meV off.", "The magnetic order is undecided, since the lowest states are too close to rank with confidence. One of them has a net moment of 3.0 μB per formula unit, and the values are for another. Spins are opposed in all of the Ni–Ni pairs at 3.10 Å and in none at 3.31 Å. The spins form alternating (001) layers, 1.6 to 3.1 Å apart.", "This is the lowest state found from 19 collinear starts. The list's distances and energies, per Ag or Ni atom, are from rougher runs with fewer k-points, on the structure relaxed from parallel spins. With the two compared states relaxed and with the full k-points, this state lies 21 meV per Ag or Ni atom below parallel spins. The gap depends on the order: in r²SCAN+U and on the same k-points, another state, with a net moment of 3.0 μB per formula unit, has a gap that is 0.07 eV narrower. The list leaves out further states, from −18.5 up.", "The crystal has moments on Ag, which has no U, and in our tests on such compounds the gap in r²SCAN+U was typically a third of HSE06's."]}}